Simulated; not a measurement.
{"formula": "KTl3F6", "space_group": "P2_1/c", "property": "electric field gradients and quadrupole couplings", "method": {"name": "r²SCAN", "program": "dft", "known_error": "In our tests on 74 crystals, 83 quadrupole couplings of various elements lay typically 10% from the measured ones, and within 25% four times in five, though small ones can be far off."}, "notes": ["The gradients are for atoms at rest. Vzz is the tensor's principal value of largest size. A coupling is the size of eQVzz/h, for the isotope's tabulated quadrupole moment Q (Stone, IAEA, INDC(NDS)-0833, 2021). A site's number counts its element's sites in the structure's order.", "Spin–orbit coupling is left out, which can move the gradients at and beside Tl. In our tests it moved some heavy elements' by next to nothing, and Bi's in Bi₂Se₃ by over half.", "We haven't compared a gradient at Tl1 and Tl2 with measurement, so the known error doesn't cover it.", "The remaining notes are on the crystal's structure and ground state.", "The gap of a halide in r²SCAN is typically 25 to 35% too narrow, by our tests."], "caution": "Some of these results are doubtful; see the notes after them.", "structure": {"cell": {"a": 6.236, "b": 6.782, "c": 11.067, "beta": 123.9}, "sites": [["K", "2a", 0, 0, 0], ["Tl", "2d", 0.5, 0, 0.5], ["Tl", "4e", 0.2255, 0.0467, 0.7362], ["F", "4e", 0.1811, 0.1653, 0.4805], ["F", "4e", 0.2505, 0.7442, 0.4349], ["F", "4e", 0.3605, 0.0576, 0.2735]], "relaxed_in": "r²SCAN", "starting_structure": "a calculated one from the Alexandria database"}, "values": {"sites": {"K": {"Vzz_1e21_V_per_m2": -1.8, "asymmetry": 0.25, "Vzz_axis": "at 43° to its shortest bond (to F)", "isotope": "39K", "quadrupole_coupling_size_MHz": 2.62, "highest_NQR_line_MHz": 1.32}, "Tl1": {"Vzz_1e21_V_per_m2": -5.62, "asymmetry": 0.82}, "Tl2": {"Vzz_1e21_V_per_m2": 3.13, "asymmetry": 0.49}, "F1": {"Vzz_1e21_V_per_m2": 7.96, "asymmetry": 0.13}, "F2": {"Vzz_1e21_V_per_m2": 9.3, "asymmetry": 0.13}, "F3": {"Vzz_1e21_V_per_m2": 8.11, "asymmetry": 0.2}}}, "ground_state": {"method": "r²SCAN", "program": "dft", "energy_above_hull_meV_per_atom": 7, "magnetic_order": "none"}, "notes_on_the_results": {"notes": ["Where the asymmetry is near 1, Vzz's sign and axis say little."]}, "run_times": {"this_property": ["r²SCAN single point with electric field gradients (20 atoms, 96 k-points): 12 s on 16 vCPUs (Intel Xeon)."]}}